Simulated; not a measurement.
{"property": "binding of a point defect to a dislocation", "host": "GaP", "host_structure": "zinc-blende", "dislocation": "perfect 60° dislocation", "burgers_vector": "1/2⟨110⟩, 3.86 Å long", "line": "⟨110⟩", "glide_plane": "{111}", "core": "P core", "form": "glide set, with a 5/7 ring and a single period (rings as seen along the line)", "defect": "Cd in place of Ga", "series": ["Substitutes for Ga, and its vacancy, at the perfect 60° dislocation (P core) in GaP, by defect", "Cd in place of Ga at the dislocations of GaP, by dislocation"], "definition": "The defect's energy in the perfect crystal less that at its best place found at the core, each over the same cell without it, so that a positive value means attraction. The defect is defined by the atoms added and removed, and may take any shape. The main value has the Fermi level at the middle of each method's own gap, and on each side the charge that HSE06 makes stable there, among those found. The cores' own bands keep their filling.", "cell": "A periodic cell of 576 atoms, 15.4 Å long along the line, has two straight dislocations of opposite sign. Each lies 19 Å from the nearest other, and the cell was strained to cancel its mean stress, except along the line. They were begun undissociated, and the cell is too small for widely split partials. The two cores are chemically unlike, and can carry opposite charges, which shifts each one's electrostatic potential. One dislocation takes the defect.", "method": "Plane-wave PAW DFT in our DFT code, at 0 K, with no vibrations or spin–orbit coupling. Every run has a cutoff of 330 eV (the middle of its fade, and below the program's default for many elements) and Gaussian smearing of 0.01 eV. r²SCAN relaxed the structures, at its own lattice. The values in HSE06 and a dielectric-dependent r²SCAN hybrid (10.7% exact exchange, which is 1/ε∞ in r²SCAN) are single points on those. Each supercell's energy follows our DFT code's search for lower electronic states, magnetic ones included. The reference is a perfect supercell of 576 atoms with the same length along the line. Forces are under 0.02 eV/Å, at the k-point (¼, ¼, ¼). Charged cells have Kumagai and Oba's correction, with r²SCAN's static permittivity (a mean of 11.4), and the two cells are aligned by the potential at the atoms farthest from the cores. A charge counts only where our own test finds its carriers bound to the defect, and not spread through the cell or along a core. A carrier that only a hybrid's own relaxation would trap is missed.", "search": "At the core the learned potential PET-MAD made 57 relaxations, from unlike sites and from random leaps. At each charge of the main search another learned potential relaxed 37 starts. DFT relaxed 19 structures: the lowest of those and some sites picked for their strain or bonding, and at other charges its own lowest and some with a bond opened. The perfect crystal was searched likewise, with 4 in DFT.", "known_errors": "This kind of calculation missed its small check against measurements. In Si, r²SCAN binds neutral O 44% and neutral B 90% more strongly than measured, and neutral Au 53% more weakly, though measurements average over sites. A weaker check of sites, mostly against images of nitride alloys, passed with 9 of 10: in eight cases in GaN, AlN and diamond (four from one experiment) r²SCAN puts the solute on the observed side of the core, as its size alone would, and in GaN it picks the dislocation that gathers more Al, but not the one that gathers more Mg. Binding energies in other hosts, and the charge levels, are unchecked. In 15 repeats, a cell with 1.8 times the atoms changed r²SCAN's binding by 0.025 eV (3%) on average, and by up to 0.08 eV (20%) for a charged dopant in GaAs. In 5, a longer line changed it by 0.016 eV (1%) on average. In 29 random cases, two searches from different seeds, one twice as wide and neither with exchanges of atoms, gave main values within 0.05 eV in 25. For a vacancy and an interstitial in SiC they differed by 0.6 and 0.7 eV (19 and 66%). In 6 cases the energy at some charge differed by over 0.1 eV, so the other charges and the levels are less sure. On 67 bindings in 14 semiconductors, r²SCAN in VASP differed by 0.024 eV (2%) on average, and at most by 0.18 eV (43%), for Cu in InP. That leaves out five in which VASP ended in another spin state, and those in which it gave no value. In 58 tests of r²SCAN, PBEsol and RPBE on small cells, these settings gave forces within 0.5% of those at 600 eV with the default cores.", "doubts": ["A charged defect's binding here includes the electrostatic potential of a charged line, which depends on the distance to the other core, and in a real crystal on its screening."], "charge": {"at_the_core": -1, "in_the_perfect_crystal": -1}, "binding_energy_eV": {"r²SCAN": 0.78, "HSE06": 0.77, "dielectric-dependent r²SCAN hybrid": 0.8}, "agreement": "All find attraction. They span 0.03 eV, or 4% of their mean size.", "by_charge": {"+3": {"r²SCAN at the core": "leaves holes in a band", "r²SCAN in the perfect crystal": "not calculated"}, "+1": {"r²SCAN at the core": "4 P at 2.54–2.62 Å, 0.0 μB", "r²SCAN in the perfect crystal": "leaves holes in a band"}, "0": {"r²SCAN at the core": "4 P at 2.53–2.62 Å, 1.0 μB", "r²SCAN in the perfect crystal": "leaves holes in a band"}, "−1": {"r²SCAN at the core": "4 P at 2.53–2.63 Å, 0.0 μB", "r²SCAN in the perfect crystal": "4 P at 2.49–2.50 Å, 0.0 μB", "binding_eV": {"r²SCAN": 0.78, "HSE06": 0.77}}}, "charge_levels": {"about": "Transitions between the charges that count, in eV above the perfect crystal's valence edge, so with no shallow, hydrogen-like ones. HSE06 has only the charges that r²SCAN makes stable, or nearly so, in or near its gap, at the core or in the crystal. The core's are given only within the window in which the clean core stays neutral, as judged by the clean array's bands and by opening or forming a bond to trap two carriers, with like trials of one. Here it's narrowed by a deeper trap, which separate runs found by relaxing a guest's charged form without the guest.", "r²SCAN": {"crystal's_gap": 1.85, "in_the_perfect_crystal": "none found", "window": [0.46, 1.11], "at_the_core": {"+1/−1": 0.7}, "binding_eV_with_the_Fermi_level_at_the_window's_ends": [1.27, 0.78]}, "HSE06": {"crystal's_gap": 2.23, "in_the_perfect_crystal": "none found", "window": [0.76, 1.51], "at_the_core": {"+1/−1": 1.01}, "binding_eV_with_the_Fermi_level_at_the_window's_ends": [1.27, 0.77]}}, "by_place": {"about": "r²SCAN's binding at each unlike place that it relaxed, with the charge −1 there and in the perfect crystal. It leaves out 1 where the defect didn't hold that charge or the other dislocation changed, which may be lower.", "columns": ["x from the core's middle (Å)", "y", "the clean site's volume (% over the crystal's)", "nearest atoms", "binding (eV)"], "rows": [[1.0, 3.6, 10.9, "4 P at 2.53–2.63 Å", 0.78], [-2.5, 3.9, 5.0, "4 P at 2.53–2.58 Å", 0.41], [-2.1, 0.8, -1.5, "4 P at 2.50–2.55 Å", 0.19], [-8.0, 10.3, 0.2, "4 P at 2.50 Å", 0.0, "between the dislocations"], [1.4, -2.4, -6.5, "4 P at 2.47–2.49 Å", -0.54]]}, "structures_in_r²SCAN": {"about": "Of the main states. Atoms are given in Å from the guest, with z along the line, and at the core y normal to {111}. The crystal's nearest neighbours are 2.36 Å apart. A Löwdin charge depends on its basis, and suits only a comparison of the two places.", "clean_core": {"period_ang": 3.86, "in_7.71_ang_of_line": {"rings_of_3_4_5_or_7_atoms": {"5": 2, "7": 6}, "atoms_without_their_four_usual_neighbours": {"P bonded to 2 Ga and 1 P": 2, "P bonded to 3 Ga and 1 P": 2}}, "shortest_and_longest_bonds_ang": {"Ga–P": [2.29, 2.52], "P–P": [2.21, 2.21]}, "least_and_greatest_bond_angle_deg": [85, 137]}, "at_the_core": {"ang_from_the_core's_middle": 3.8, "side": "away from the extra half-plane (stretched)", "clean_site's_Voronoi_volume_percent_over_the_crystal's": 10.9, "clean_site's_neighbours": {"P": 4}, "electron's_potential_energy_at_the_clean_site_over_the_far_atoms'_eV": -0.19, "nearest_atoms": "4 P at 2.53–2.63 Å", "ang_off_its_site": 0.11, "host_atoms_that_moved_over_0.3_bonds": 0, "Lowdin_charge_e": 1.29, "moment_added_to_the_cell_muB": 0.0, "charge_correction_eV": 0.07, "atoms": ["Cd 0.00 0.00 0.00", "P 1.41 -0.68 -1.99", "P 1.44 -0.69 2.03", "P -2.52 -0.67 -0.17", "P 0.05 2.62 -0.05", "Ga 0.13 0.05 3.83", "Ga 0.12 0.05 -3.88", "Ga -3.52 0.21 1.76", "Ga 1.79 -3.01 -1.84", "Ga -1.07 3.41 1.84", "P -0.17 -3.90 -1.00", "Ga 3.58 0.23 -1.84", "Ga -1.07 3.41 -1.98", "Ga 1.83 -3.01 2.10", "Ga -3.52 0.21 -2.09", "Ga 2.28 3.43 0.02", "Ga 3.60 0.23 2.07"]}, "in_the_perfect_crystal": {"nearest_atoms": "4 P at 2.49–2.50 Å", "ang_off_its_site": 0.0, "host_atoms_that_moved_over_0.3_bonds": 0, "Lowdin_charge_e": 1.32, "moment_added_to_the_cell_muB": 0.0, "charge_correction_eV": 0.07, "atoms": ["Cd 0.00 0.00 0.00", "P 1.18 -0.84 2.03", "P 1.18 -0.84 -2.03", "P -2.35 -0.83 0.00", "P 0.00 2.50 0.00", "Ga 0.03 -0.02 -3.87", "Ga 0.03 -0.02 3.87", "Ga -3.37 -0.02 -1.92", "Ga -3.37 -0.02 1.92", "Ga -1.11 3.18 -1.92", "Ga -2.26 -3.15 0.00", "Ga -1.10 3.18 1.92", "Ga 2.22 3.18 0.00", "Ga 1.14 -3.15 -1.95", "Ga 3.35 -0.02 -1.95", "Ga 1.14 -3.15 1.96", "Ga 3.35 -0.02 1.96"]}}, "run_times": ["r²SCAN relaxation of the host alone in the dipole's cell, with a search for lower electronic states, in our DFT code (576 atoms): 45 s on one H100.", "a search of a defect's sites and shapes, with the learned potential PET-MAD, 2 runs (576 atoms): 229 to 286 s each on 16 vCPUs (AMD EPYC 9755).", "r²SCAN relaxation of the defect in the dipole's cell, with a search for lower electronic states, in our DFT code, 19 runs (576 atoms): 43 to 143 s each on one H100.", "relaxations with a learned potential, and not DFT, 7 runs (576 atoms): 3 to 10 s each on one shared H100.", "r²SCAN relaxation of the host after the guest has left, in the dipole's cell, with a search for lower electronic states, in our DFT code, 6 runs (576 atoms): 43 to 71 s each on one H100.", "HSE06 single point of the defect in the dipole's cell, with a search for lower electronic states, in our DFT code, 2 runs (576 atoms): 88 to 90 s each on one H100.", "HSE06 single point of the host alone in the dipole's cell, with a search for lower electronic states, in our DFT code (576 atoms): 85 s on one H100.", "r²SCAN relaxation of carriers that the clean core traps, in the dipole's cell, with a search for lower electronic states, in our DFT code, 8 runs (576 atoms): 46 to 149 s each on one H100.", "HSE06 single point of carriers that the clean core traps, in the dipole's cell, with a search for lower electronic states, in our DFT code, 2 runs (576 atoms): 87 to 97 s each on one H100.", "dielectric-dependent r²SCAN hybrid single point of the defect in the dipole's cell, with a search for lower electronic states, in our DFT code (576 atoms): 119 s on one H100.", "dielectric-dependent r²SCAN hybrid single point of the host alone in the dipole's cell, with a search for lower electronic states, in our DFT code (576 atoms): 116 s on one H100.", "r²SCAN relaxation of the host alone in the perfect supercell, with a search for lower electronic states, in our DFT code (576 atoms): 35 s on one H200.", "r²SCAN relaxation of the defect in the perfect supercell, with a search for lower electronic states, in our DFT code, 4 runs (576 atoms): 40 to 73 s each on one H100.", "HSE06 single point of the defect in the perfect supercell, with a search for lower electronic states, in our DFT code (576 atoms): 90 s on one H100.", "HSE06 single point of the host alone in the perfect supercell, with a search for lower electronic states, in our DFT code (576 atoms): 79 s on one H200.", "dielectric-dependent r²SCAN hybrid single point of the defect in the perfect supercell, with a search for lower electronic states, in our DFT code (576 atoms): 123 s on one H100.", "dielectric-dependent r²SCAN hybrid single point of the host alone in the perfect supercell, with a search for lower electronic states, in our DFT code (576 atoms): 112 s on one H200."]}